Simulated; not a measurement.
{"formula": "AgAuAl2O4", "space_group": "P-6m2", "property": "Seebeck coefficient against doping and temperature", "of": {"carriers": "electrons"}, "method": {"name": "Boltzmann equation at a constant relaxation time, on r²SCAN's bands with spin–orbit coupling", "program": "The DFT code and BoltzTraP2 26.3.1", "known_error": "In our tests on 18 doped crystals with gaps under 1 eV in r²SCAN, it missed 76 measured coefficients by 24 μV/K in the median, and nine in ten by under 100. Our checks add no k-points between the lines that a note describes, so a value can occasionally be off by several times what they show, above all where many bands cross near an edge, as in a supercell."}, "notes": ["Each mass is that of one parabolic band with as many electrons and the same conductivity or Seebeck coefficient. Those are of the electrons alone, and count the undoped crystal's own among them.", "The values without an axis are for grains of all orientations side by side.", "While one sign of carrier conducts, the coefficient depends on how the relaxation time changes with energy, and not on its length. The second set of values has scattering in proportion to the density of states, which in doped crystals missed measurements by more, nearly always falling short, and sometimes had the wrong sign.", "The highest power factor is sought among the dopings of 10¹⁷ to 10²¹ per cm³ that give the coefficient the carriers' own sign, and leave the Fermi level within 0.5 eV of the gap.", "Doping only moves the Fermi level in the static crystal's bands, which is crude at 10²¹ per cm³. Phonon drag and polarons are left out, and whether the crystal can be so doped or so heated isn't calculated.", "The remaining notes are on the crystal's structure and ground state.", "r²SCAN puts Cu's and Ag's filled d levels too high, so such a compound's gap is typically 0.8 to 1.5 eV too narrow, and can close."], "caution": "Some of these results are doubtful; see the notes after them.", "values": {"net_doping_per_cm3": [1e+18, 1e+19, 1e+20, 1e+21], "seebeck_coefficient_microvolt_per_K": {"300 K": [-454, -261, -99, -25], "600 K": [-466, -351, -169, -46], "900 K": [-79, -295, -215, -64]}, "seebeck_coefficient_with_scattering_by_density_of_states_microvolt_per_K": {"300 K": [-405, -214, -63, -3], "600 K": [-478, -297, -118, -6], "900 K": [-335, -320, -158, -14]}, "seebeck_coefficient_by_axis_microvolt_per_K": {"a": {"300 K": [-451, -258, -95, -25], "600 K": [-326, -344, -164, -50], "900 K": [234, -129, -209, -75]}, "c": {"300 K": [-456, -262, -101, -25], "600 K": [-543, -354, -171, -44], "900 K": [-461, -394, -217, -59]}}, "conductivity_over_relaxation_time_1e18_per_ohm_m_s": {"300 K": [0.046, 0.46, 4.4, 32], "600 K": [0.049, 0.43, 4.2, 31], "900 K": [0.31, 0.51, 3.9, 28]}, "conductivity_over_relaxation_time_by_axis_1e18_per_ohm_m_s": {"a": {"300 K": [0.023, 0.23, 2.1, 14], "600 K": [0.026, 0.21, 2.0, 14], "900 K": [0.25, 0.29, 1.8, 13]}, "c": {"300 K": [0.093, 0.93, 8.9, 69], "600 K": [0.096, 0.89, 8.6, 65], "900 K": [0.42, 0.97, 8.1, 59]}}, "undoped_seebeck_coefficient_microvolt_per_K": {"300 K": 57, "600 K": -18, "900 K": -31}, "undoped_seebeck_coefficient_with_scattering_by_density_of_states_microvolt_per_K": {"300 K": -895, "600 K": -486, "900 K": -329}, "undoped_seebeck_coefficient_by_axis_microvolt_per_K": {"a": {"300 K": 700, "600 K": 382, "900 K": 280}, "c": {"300 K": -1126, "600 K": -641, "900 K": -469}}, "undoped_conductivity_over_relaxation_time_1e18_per_ohm_m_s": {"300 K": 1.7e-05, "600 K": 0.022, "900 K": 0.3}, "undoped_conductivity_over_relaxation_time_by_axis_1e18_per_ohm_m_s": {"a": {"300 K": 1.6e-05, "600 K": 0.02, "900 K": 0.26}, "c": {"300 K": 1.7e-05, "600 K": 0.026, "900 K": 0.38}}, "undoped_carriers_of_each_sign_per_cm3": {"300 K": 180000000000000.0, "600 K": 2.9e+17, "900 K": 4.5e+18}, "fermi_level_above_the_conduction_band_bottom_eV": {"300 K": [-0.07, -0.01, 0.1, 0.39], "600 K": [-0.2, -0.08, 0.07, 0.38], "900 K": [-0.23, -0.16, 0.03, 0.37]}, "conductivity_mass_in_electron_masses": {"300 K": [0.61, 0.61, 0.64, 0.88], "600 K": [0.65, 0.65, 0.68, 0.92], "900 K": [0.7, 0.7, 0.73, 0.99]}, "seebeck_mass_in_electron_masses": {"300 K": [0.74, 0.74, 0.77, 0.82], "600 K": [0.77, 0.77, 0.78, 0.77], "900 K": [0.78, 0.78, 0.79, 0.73]}, "highest_power_factor_over_relaxation_time_1e10_W_per_m_K2_s": {"300 K": 4.4, "600 K": 12, "900 K": 20}, "doping_at_that_power_factor_per_cm3": {"300 K": 6e+19, "600 K": 2e+20, "900 K": 2e+20}, "seebeck_coefficient_at_that_power_factor_microvolt_per_K": {"300 K": -130, "600 K": -138, "900 K": -151}, "gap_of_these_bands_eV": 0.64}, "structure": {"cell": {"a": 2.89, "c": 12.245}, "sites": [["Ag", "1a", 0, 0, 0], ["Au", "1d", "1/3", "2/3", 0.5], ["Al", "2i", "2/3", "1/3", 0.2501], ["O", "2g", 0, 0, 0.1723], ["O", "2h", "1/3", "2/3", 0.3273]], "relaxed_in": "r²SCAN", "starting_structure": "a calculated one from the Open Quantum Materials Database"}, "ground_state": {"method": "r²SCAN", "program": "dft", "energy_above_hull_meV_per_atom": 11, "magnetic_order": "none"}, "notes_on_the_results": {"notes": ["The undoped crystal's own electrons and holes change the coefficient by 10 μV/K or more up to 10¹⁸ per cm³ at 600 K and up to 10¹⁹ at 900 K, and the second set's often at heavier doping and lower temperature too. Those values hang on the gap, and on giving electrons and holes the same relaxation time. r²SCAN usually makes a gap too narrow. HSE06 gives these bands a gap of 1.36 eV.", "The bands have a gap of 0.64 eV, against a gap of 0.74 eV without spin–orbit coupling.", "The sums count the calculated bands' states within 1.2 eV of the band edges, with BoltzTraP2's limit on the Fermi function's argument (fd._FD_XMAX) set to 60. For the second set, our script finds the mean squared velocity at each energy in bins of 0.005 meV, on up to eight randomly shifted k-meshes.", "BoltzTraP2 interpolated the bands from 418 k-points that symmetry leaves distinct, and misses further points near the edges by about 1 meV. The crystal's lattice planes lie up to 12.2 Å apart, so each k-point near a band edge was put on a line of 12 across the zone, at right angles to those planes. As a check, the sums were repeated with lines of half as many, and with a Fourier series that is smoother from one line to the next, each time with other random shifts. That changes the given tables of Seebeck coefficients and conductivities by 1% or less, with a coefficient's size taken as at least 86 μV/K and at most 500.", "The undoped values hang on the gap, and the coefficient above all on the assumption that electrons and holes have the same relaxation time. At 300 K the two sets disagree even in its sign, so the bands alone don't settle it. At 300 K they hold only for a perfect crystal, since a real one's defects can outnumber so few carriers."]}, "run_times": {"this_property": ["r²SCAN+SOC single point with band energies, 3 runs (8 atoms, 300 k-points): from 9 s (bands at 132 k-points) to 15 s (bands at 42 k-points) on 16 vCPUs, summing to 37 s.", "r²SCAN+SOC single point with band energies (8 atoms, 300 k-points, bands at 178 k-points): 3.0 min on 4 vCPUs (Intel Xeon).", "BoltzTraP2, band interpolation and Boltzmann transport, 3 runs (8 atoms, 4 bands): from 10 s to 17 s (both of those: 418 irreducible k-points) on 4 vCPUs (Intel Xeon), summing to 40 s.", "Together these used 24 vCPU-minutes."]}}